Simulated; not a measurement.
{"formula": "LaZn2AlGe", "space_group": "P4/nmm", "property": "electric field gradients and quadrupole couplings", "method": {"name": "r²SCAN", "program": "dft", "known_error": "In our tests on 74 crystals, 83 quadrupole couplings of various elements lay typically 10% from the measured ones, and within 25% four times in five, though small ones can be far off."}, "notes": ["The gradients are for atoms at rest. Vzz is the tensor's principal value of largest size. A coupling is the size of eQVzz/h, for the isotope's tabulated quadrupole moment Q (Stone, IAEA, INDC(NDS)-0833, 2021). A site's number counts its element's sites in the structure's order."], "caution": "Some of these results are doubtful; see the notes after them.", "values": {"sites": {"La": {"Vzz_1e21_V_per_m2": 5.84, "asymmetry": 0.0, "isotope": "139La", "quadrupole_coupling_size_MHz": 29.1, "highest_NQR_line_MHz": 6.24}, "Zn1": {"Vzz_1e21_V_per_m2": -2.62, "asymmetry": 0.0, "isotope": "67Zn", "quadrupole_coupling_size_MHz": 7.73, "highest_NQR_line_MHz": 2.32}, "Zn2": {"Vzz_1e21_V_per_m2": 1.47, "asymmetry": 0.0, "isotope": "67Zn", "quadrupole_coupling_size_MHz": 4.33, "highest_NQR_line_MHz": 1.3}, "Al": {"Vzz_1e21_V_per_m2": -2.15, "asymmetry": 0.0, "Vzz_axis": "along c", "isotope": "27Al", "quadrupole_coupling_size_MHz": 7.62, "highest_NQR_line_MHz": 2.29}, "Ge": {"Vzz_1e21_V_per_m2": 3.8, "asymmetry": 0.0, "isotope": "73Ge", "quadrupole_coupling_size_MHz": 18.0, "highest_NQR_line_MHz": 3.0}}}, "structure": {"origin_choice": 2, "cell": {"a": 4.278, "c": 10.698}, "sites": [["La", "2c", 0.25, 0.25, 0.2474], ["Zn", "2a", 0.75, 0.25, 0], ["Zn", "2c", 0.25, 0.25, 0.6331], ["Al", "2b", 0.75, 0.25, 0.5], ["Ge", "2c", 0.25, 0.25, 0.8649]], "relaxed_in": "r²SCAN", "starting_structure": "a guess, made by putting other elements into another crystal's structure, and relaxing or resizing it with learned potentials"}, "ground_state": {"method": "r²SCAN", "program": "dft", "energy_above_hull_meV_per_atom": 0, "magnetic_order": "none"}, "notes_on_the_results": {"notes": ["By Löwdin's projections, Al's p orbital along the axis of Vzz holds 1.05 electrons, and the two across it 0.82 each on average. These counts move charge from anions to cations, so they compare only between sites with like neighbours, and to about 0.03 electron. In our tests such counts followed large changes of a gradient, but not always those of about 10%.", "At La, Zn1, Zn2 and Ge, a coarser mesh of k-points may change the gradient by up to a quarter, or by 0.04 × 10²¹ V/m² where it is small."]}, "run_times": {"this_property": ["r²SCAN single point with electric field gradients (10 atoms, 1,960 k-points): 14 s on 16 vCPUs (AMD EPYC).", "r²SCAN single point with electric field gradients (10 atoms, 968 k-points): 30 s on 4 vCPUs (AMD EPYC).", "r²SCAN single point (10 atoms, 432 k-points): 21 s on 4 vCPUs (AMD EPYC).", "Together these used 7.1 vCPU-minutes."]}}